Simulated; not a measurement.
{"conductor": "Mo (bcc)", "grain_boundary": "asymmetric 33.6° boundary (-2 -13 5)/(-3 -3 2) (Σ33)", "guest": "O", "series": ["O at the asymmetric 33.6° boundary (-2 -13 5)/(-3 -3 2) (Σ33) of Mo (bcc)", "1.43 guests per nm² at the asymmetric 33.6° boundary (-2 -13 5)/(-3 -3 2) (Σ33) of Mo (bcc)"], "method_of_the_energies": "Plane-wave PAW DFT in our DFT code, at 0 K, without vibrations or spin–orbit coupling. The periodic cell has 284 atoms, and two boundaries about 16 Å apart, which an inversion makes alike. r²SCAN relaxed its atoms (to 0.015 eV/Å, on a coarser mesh, and without the program's test for saddles) and its third vector. The energies are single points on a mesh of 16 k-points in the whole zone, in a single layer along the normal, with a Gaussian smearing of 0.15 eV extrapolated to none, and with the search for lower electronic states on. Those in PBEsol and RPBE are on r²SCAN's structures, scaled evenly to each method's own bulk volume. The plane waves fade out smoothly around 540 eV in r²SCAN, 510 eV in PBEsol and 510 eV in RPBE. The segregation energy is the mean cost of moving a guest to the boundary from the perfect crystal, so a negative one favours the boundary. In the perfect crystal the guest has the lowest of 3 forms that r²SCAN relaxed, in holes that a learned potential proposed or in an atom's place. That cell is fixed, and has 144 sites and 64 k-points. Any of the host's atoms that are gained or lost count at the bulk's energy. The clean boundary has the same cutoffs and k-points.", "method_of_the_resistance": "Landauer transmission at zero bias between two semi-infinite perfect crystals, from plane-wave PAW DFT in our DFT code, in r²SCAN, PBEsol and LAK (the meta-GGA of Lebeda, Aschebrock and Kümmel), all on one structure. The junction's potential comes from a slab of 408 atoms, with about 15 Å or more of each crystal, k-points that span 38 Å or more, a Gaussian smearing of 0.1 eV and no search for lower electronic states. Each crystal's potential comes from a bulk run of its own. The plane waves fade out smoothly around 540 eV in r²SCAN, 510 eV in PBEsol and 570 eV in LAK. The conductance per area, G, is averaged over the electrons' energies at 300 K, with the atoms at rest, and is summed over 42 inequivalent k-points in r²SCAN, on a fixed mesh of 10×8. With G₁ and G₂ the perfect crystals' ballistic conductances, the specific resistance is 1/G − (1/G₁ + 1/G₂)/2, a formula that takes the arriving electrons' directions to be randomised. 1 fΩ m² is 10⁻¹⁵ Ω m². The junction is one boundary of the periodic cell, cut midway to the next on each side, and not relaxed again. The program's second, refined self-consistent run was left out.", "structure_found_by": "The clean boundary is the lowest that r²SCAN relaxed after a search on learned potentials. Each of its repeats was given 2 guests. 2 independent searches, and one more from their best, made 3,118 trials on the learned PET-MAD-XS, many with annealing, that varied the guests' places and the host's atoms. The learned PET-MAD ranked the best, and another learned potential annealed the lowest again. r²SCAN relaxed 9 candidates, and this is the lowest that ended soundly, as the relaxation's mesh ranked them. No larger repeat was tried, and the search kept the boundary to a layer about 10 Å thick. The host could rebuild, so the added resistance includes any change of the host's own form, and the segregation energy any gain that the clean boundary's search had missed.", "tests": "For three lone O and C atoms at such boundaries in Ru and Cu, finer meshes at the boundary changed the segregation energy by at most 0.025 eV (2.5%). A finer sum over k-points, with 15 Å of each crystal in place of 11, changed the added resistance by at most 3% of itself. Thicker grains weren't tested with a guest. Without one, grains about 1.7 times as thick changed the resistance by 7% in MoSi2, by 4% in Cu and by under 2% in seven other conductors. On 15 ordered grain boundaries in 11 conductors, 25 Å of each crystal in the slab changed the resistance by at most 0.5%. As a second code, SIESTA with TBtrans repeated 21 of our smaller general boundaries and faults in PBEsol, on the same structures and by the same formula. Of those, 9 had guests, and all were drawn at random. Our DFT code's whole resistance differed from SIESTA's by a median 0.9%, and by at most 19%.", "lab_check": "We found no usable measurement of what a known amount of an impurity adds to a boundary's resistance. On elemental metals' clean boundaries this method missed its lab check, as in earlier studies, since real polycrystals resisted up to several times as much. These energies haven't been compared with measurements.", "geometry": {"chosen": "At random, from the boundaries with unlike planes on the two sides that fit a small periodic cell, are turned by over 15° and lie over 10° from a symmetric one, leaving out those near Σ3 to Σ11. It stands for a general boundary, but isn't a draw from a real film's.", "lower grain": {"plane": "(-2 -13 5)", "along_x": "[-1 -1 -3]"}, "upper grain": {"plane": "(-3 -3 2)", "along_x": "[-1 -1 -3]"}, "disorientation_deg": 33.6, "that_smallest_equivalent_rotation's_axis_from_the_boundary's_normal_deg": 90, "sigma": 33, "largest_strain_of_either_grain_in_the_plane_percent": 0.0, "r²SCAN_lattice_constants_A": [3.151, 3.151, 3.151]}, "guests_per_nm2": 1.43, "segregation_energy_eV": {"r²SCAN": -2.64, "PBEsol": -2.61, "RPBE": -2.49}, "resistance": {"r²SCAN": {"specific_resistance_fOhm_m2": 0.934, "conductance_per_fOhm_m2": 0.5689, "perfect_crystal's_ballistic_conductance_per_fOhm_m2": {"lower grain": 1.22, "upper grain": 1.21}, "percent_of_channels_reflected": {"lower grain": 53.5, "upper grain": 52.8}, "percent_that_must_reflect_for_want_of_a_channel_at_the_same_wavevector_of_this_cell": {"lower grain": 6.0, "upper grain": 4.0}, "change_in_the_resistance_on_every_other_k_point_percent": 1.0}, "PBEsol": {"specific_resistance_fOhm_m2": 0.9, "conductance_per_fOhm_m2": 0.5894, "perfect_crystal's_ballistic_conductance_per_fOhm_m2": {"lower grain": 1.27, "upper grain": 1.24}, "percent_of_channels_reflected": {"lower grain": 53.4, "upper grain": 52.6}, "percent_that_must_reflect_for_want_of_a_channel_at_the_same_wavevector_of_this_cell": {"lower grain": 5.0, "upper grain": 4.0}, "change_in_the_resistance_on_every_other_k_point_percent": 1.3}, "LAK": {"specific_resistance_fOhm_m2": 0.99, "conductance_per_fOhm_m2": 0.5426, "perfect_crystal's_ballistic_conductance_per_fOhm_m2": {"lower grain": 1.18, "upper grain": 1.17}, "percent_of_channels_reflected": {"lower grain": 54.0, "upper grain": 53.5}, "percent_that_must_reflect_for_want_of_a_channel_at_the_same_wavevector_of_this_cell": {"lower grain": 6.0, "upper grain": 5.0}, "change_in_the_resistance_on_every_other_k_point_percent": 0.5}}, "its_range_across_methods_as_percent_of_their_mean": 9.6, "resistivity_that_one_such_boundary_across_a_line_every_10_nm_would_add_uOhm_cm": {"r²SCAN": 9.34, "PBEsol": 9.0, "LAK": 9.9}, "the_clean_boundary": {"r²SCAN_energy_J_m2": 2.08, "specific_resistance_fOhm_m2": {"r²SCAN": 0.838, "PBEsol": 0.813, "LAK": 0.886}}, "added_resistance": {"fOhm_m2": {"r²SCAN": 0.096, "PBEsol": 0.087, "LAK": 0.104}, "as_percent_of_the_clean": {"r²SCAN": 11.4, "PBEsol": 10.7, "LAK": 11.7}, "agreement": "Every method has the resistance rise.", "fOhm_m2_on_every_other_k_point": {"r²SCAN": 0.094, "PBEsol": 0.088, "LAK": 0.099}}, "the_boundary": {"about": "In r²SCAN, against the perfect crystal with as many atoms. An atom is disturbed if its dozen or so nearest neighbours lie, as a root mean square, over 0.27 Å from their places on either side. Those counts, the distances and the holes are of the host's atoms alone. A guest's neighbours reach to 1.25 times its shortest bond to another element, allowing for the atoms' sizes.", "guests": [{"height_over_the_boundary's_plane_A": -0.5, "neighbours_A": [["Mo", 2.07], ["Mo", 2.08], ["Mo", 2.11], ["Mo", 2.13], ["Mo", 2.19]], "Voronoi_volume_A3": 11.2, "Bader_charge_e": -1.24}, {"height_over_the_boundary's_plane_A": 0.4, "neighbours_A": [["Mo", 2.05], ["Mo", 2.08], ["Mo", 2.15], ["Mo", 2.28], ["Mo", 2.29]], "Voronoi_volume_A3": 11.6, "Bader_charge_e": -1.24}], "the_guest_in_the_bulk": {"sort": "an added atom", "neighbours_A": [["Mo", 1.94], ["Mo", 1.94], ["Mo", 2.12], ["Mo", 2.2], ["Mo", 2.28], ["Mo", 2.42]], "Voronoi_volume_A3": 9.8, "Bader_charge_e": -1.28}, "with_the_guests": {"repeat's_area_A2": 139.7, "excess_volume_A3_per_A2": 0.32, "disturbed_atoms_per_nm2": 30.8, "thickness_of_their_layer_A": 5.6, "change_in_pairs_within_3.8_A_per_nm2": {"Mo–Mo": -12.2}, "shortest_distances_A": {"Mo–Mo": {"here": 2.5, "in_the_bulk": 2.73}}, "roomiest_hole's_distance_to_its_atoms_A": {"here": 2.29, "in_the_bulk": 1.76}}, "clean": {"repeat's_area_A2": 139.7, "excess_volume_A3_per_A2": 0.24, "disturbed_atoms_per_nm2": 31.5, "thickness_of_their_layer_A": 5.3, "change_in_pairs_within_3.8_A_per_nm2": {"Mo–Mo": -8.6}, "shortest_distances_A": {"Mo–Mo": {"here": 2.5, "in_the_bulk": 2.73}}, "roomiest_hole's_distance_to_its_atoms_A": {"here": 2.09, "in_the_bulk": 1.76}}}, "structure": {"repeat_in_the_plane_A": [[10.4499, 0.0, 0.0], [0.0, 13.3676, 0.0]], "lower_crystal": {"fills_the_heights_below_A": 0.0, "vectors_A": [[-5.225, 0.0, 0.0], [0.0, -13.3676, 0.0], [0.475, 5.1985, 0.2239]], "atoms_A": [["Mo", 2.375, 4.085, -0.112]]}, "atoms_between_A": [["Mo", 8.073, 9.282, 0.109], ["Mo", 2.848, 9.283, 0.109], ["Mo", 8.552, 1.112, 0.337], ["Mo", 3.328, 1.114, 0.341], ["Mo", 9.025, 6.314, 0.562], ["Mo", 3.802, 6.315, 0.566], ["Mo", 4.271, 11.51, 0.78], ["Mo", 9.496, 11.508, 0.782], ["Mo", 4.751, 3.344, 1.011], ["Mo", 9.975, 3.341, 1.011], ["Mo", 5.227, 8.54, 1.229], ["Mo", 0.002, 8.539, 1.231], ["Mo", 0.473, 0.368, 1.451], ["Mo", 5.701, 0.373, 1.454], ["Mo", 0.956, 5.571, 1.681], ["Mo", 6.18, 5.57, 1.683], ["Mo", 6.646, 10.772, 1.914], ["Mo", 1.423, 10.769, 1.914], ["Mo", 1.9, 2.602, 2.129], ["Mo", 7.12, 2.605, 2.135], ["Mo", 7.601, 7.799, 2.347], ["Mo", 2.379, 7.796, 2.351], ["Mo", 8.075, 13.0, 2.578], ["Mo", 2.854, 12.996, 2.578], ["Mo", 3.34, 4.826, 2.799], ["Mo", 8.559, 4.832, 2.802], ["Mo", 9.018, 10.029, 3.019], ["Mo", 3.794, 10.025, 3.022], ["Mo", 9.492, 1.86, 3.248], ["Mo", 4.278, 1.861, 3.26], ["Mo", 9.978, 7.054, 3.477], ["Mo", 4.747, 7.052, 3.478], ["Mo", 5.219, 12.25, 3.687], ["Mo", -0.009, 12.244, 3.687], ["Mo", 0.494, 4.086, 3.927], ["Mo", 5.71, 4.093, 3.942], ["Mo", 0.949, 9.274, 4.137], ["Mo", 6.17, 9.283, 4.141], ["Mo", 1.417, 1.099, 4.329], ["Mo", 6.641, 1.117, 4.346], ["Mo", 7.122, 6.299, 4.579], ["Mo", 1.9, 6.286, 4.589], ["Mo", 2.371, 11.503, 4.837], ["Mo", 7.588, 11.508, 4.844], ["Mo", 2.86, 3.359, 5.022], ["Mo", 8.077, 3.368, 5.043], ["Mo", 8.555, 8.548, 5.25], ["Mo", 3.324, 8.549, 5.259], ["Mo", 9.018, 0.371, 5.486], ["Mo", 3.808, 0.375, 5.491], ["Mo", 9.526, 5.539, 5.703], ["Mo", 4.282, 5.539, 5.707], ["Mo", 9.925, 10.744, 5.921], ["Mo", 4.698, 10.747, 5.923], ["Mo", 10.416, 2.597, 6.106], ["Mo", 5.216, 2.642, 6.205], ["Mo", 5.696, 7.839, 6.353], ["Mo", 0.48, 7.824, 6.378], ["Mo", 0.937, 12.983, 6.544], ["Mo", 6.153, 12.996, 6.548], ["Mo", 6.688, 4.82, 6.895], ["Mo", 1.462, 4.757, 6.94], ["Mo", 1.88, 9.964, 7.052], ["Mo", 7.095, 9.973, 7.061], ["Mo", 2.343, 1.87, 7.118], ["Mo", 7.559, 1.951, 7.195], ["Mo", 8.085, 7.102, 7.367], ["Mo", 2.868, 7.049, 7.384], ["Mo", 8.458, 12.409, 7.774], ["Mo", 3.235, 12.41, 7.777], ["Mo", 9.048, 4.089, 8.041], ["Mo", 9.422, 9.139, 8.303], ["Mo", 4.186, 9.146, 8.316], ["Mo", 10.205, 1.015, 8.354], ["Mo", 5.128, 1.103, 8.404], ["Mo", 0.11, 6.321, 8.446], ["Mo", 5.339, 6.369, 8.46], ["O", 2.18, 3.4, 8.504], ["Mo", 4.152, 4.053, 8.529], ["Mo", 0.278, 11.446, 8.626], ["Mo", 5.502, 11.456, 8.64], ["O", 9.998, 2.865, 9.426], ["Mo", 7.909, 6.196, 9.69], ["Mo", 7.98, 1.854, 9.727], ["Mo", 2.736, 1.758, 9.732], ["Mo", 7.997, 10.782, 9.768], ["Mo", 2.764, 10.781, 9.769], ["Mo", 2.693, 6.307, 9.781], ["Mo", 1.355, 8.563, 10.048], ["Mo", 6.609, 8.536, 10.048], ["Mo", 6.489, 3.984, 10.081], ["Mo", 1.267, 4.118, 10.268], ["Mo", 6.695, 13.017, 10.376], ["Mo", 1.458, 13.005, 10.378], ["Mo", 5.138, 1.845, 10.967], ["Mo", 5.101, 6.254, 10.995], ["Mo", 10.316, 6.294, 11.013], ["Mo", 5.164, 10.66, 11.049], ["Mo", 10.377, 10.677, 11.051], ["Mo", -0.012, 1.778, 11.113], ["Mo", 8.923, 8.474, 11.563], ["Mo", 3.714, 8.472, 11.572], ["Mo", 3.8, 12.954, 11.588], ["Mo", 3.695, 4.034, 11.592], ["Mo", 9.011, 12.967, 11.597], ["Mo", 8.895, 4.058, 11.662], ["Mo", 7.475, 6.258, 12.271], ["Mo", 2.257, 6.281, 12.317], ["Mo", 7.526, 1.832, 12.333], ["Mo", 2.308, 1.833, 12.341], ["Mo", 7.528, 10.704, 12.348], ["Mo", 2.308, 10.709, 12.348], ["Mo", 6.093, 8.474, 12.943], ["Mo", 0.869, 8.488, 12.946], ["Mo", 6.072, 4.036, 12.947], ["Mo", 6.116, 12.953, 12.977], ["Mo", 0.859, 4.054, 12.98], ["Mo", 0.902, 12.934, 13.006], ["Mo", 4.646, 6.261, 13.631], ["Mo", 4.673, 1.812, 13.641], ["Mo", 9.873, 6.277, 13.644], ["Mo", 4.676, 10.707, 13.662], ["Mo", 9.896, 10.708, 13.663], ["Mo", 9.894, 1.808, 13.678], ["Mo", 8.465, 4.048, 14.293], ["Mo", 8.463, 8.481, 14.294], ["Mo", 3.243, 8.487, 14.3], ["Mo", 3.241, 4.045, 14.307], ["Mo", 3.266, 12.949, 14.313], ["Mo", 8.489, 12.946, 14.315], ["Mo", 7.033, 6.261, 14.973], ["Mo", 1.802, 6.269, 14.984], ["Mo", 7.043, 1.807, 14.988], ["Mo", 7.049, 10.712, 14.989], ["Mo", 1.825, 10.709, 14.995], ["Mo", 1.823, 1.807, 15.001], ["Mo", 5.625, 4.031, 15.642], ["Mo", 5.618, 8.487, 15.651], ["Mo", 0.389, 8.49, 15.653], ["Mo", 0.39, 4.038, 15.657], ["Mo", 5.64, 12.942, 15.666], ["Mo", 0.406, 12.938, 15.676]], "upper_crystal": {"fills_the_heights_above_A": 15.997, "vectors_A": [[0.0, -4.4559, 0.0], [5.225, 0.0, 0.0], [-1.425, 2.2279, 0.6717]], "atoms_A": [["Mo", 10.843, 12.945, 15.661]]}}, "run_times": ["search for the boundary's low forms, on the learned potentials PET-MAD-XS and PET-MAD, 3 runs: 4,522 to 4,565 s each on 32 vCPUs (AMD EPYC, Intel Xeon).", "anneals by molecular dynamics, and relaxations with a learned potential, and not DFT (284 atoms): 373 s on one shared H100.", "r²SCAN relaxation of a form of the boundary, in our DFT code, 5 runs (284 to 286 atoms): 555 to 1,730 s each on 32 vCPUs (AMD EPYC 9755, Intel Xeon).", "r²SCAN single points of the grains' perfect crystals, in our DFT code, 2 runs (1 atoms): 9 to 13 s each on one H200.", "r²SCAN relaxation of a form of the boundary, in our DFT code, 4 runs (284 atoms): 24 to 30 s each on one H100.", "r²SCAN relaxation of the clean boundary, in our DFT code (280 atoms): 13 s on one H200.", "relaxations of the guest in the perfect crystal's holes, on the learned potential PET-MAD (145 atoms): 72 s on 32 vCPUs (AMD EPYC).", "r²SCAN relaxation of the guest in the perfect crystal, in our DFT code, 3 runs (144 to 145 atoms): 22 to 33 s each on one H200.", "r²SCAN single point of the perfect supercell, in our DFT code, 2 runs (144 atoms): 8 to 79 s each on one H200.", "r²SCAN single point of the guest in the perfect crystal, in our DFT code (145 atoms): 90 s on one H200.", "PBEsol relaxation of the bulk, in our DFT code (1 atoms): 7 s on 16 vCPUs (AMD EPYC).", "PBEsol single point of the guest in the perfect crystal, in our DFT code (145 atoms): 57 s on one H200.", "PBEsol single point of the perfect supercell, in our DFT code (144 atoms): 38 s on one H200.", "RPBE relaxation of the bulk, in our DFT code (1 atoms): 9 s on 16 vCPUs (AMD EPYC).", "RPBE single point of the guest in the perfect crystal, in our DFT code (145 atoms): 58 s on one H200.", "RPBE single point of the perfect supercell, in our DFT code (144 atoms): 38 s on one H200.", "r²SCAN single point of the bicrystal with its guests, in our DFT code (284 atoms): 174 s on one H100.", "PBEsol single point of the bicrystal with its guests, in our DFT code (284 atoms): 117 s on one H100.", "PBEsol single points of the grains' perfect crystals, in our DFT code (1 atoms): 11 s on one H200.", "RPBE single point of the bicrystal with its guests, in our DFT code (284 atoms): 96 s on one H100.", "RPBE single points of the grains' perfect crystals, in our DFT code (1 atoms): 14 s on one H200.", "r²SCAN single point of the bicrystal, in our DFT code (280 atoms): 155 s on one H200.", "PBEsol single point of the bicrystal, in our DFT code (280 atoms): 84 s on one H200.", "RPBE single point of the bicrystal, in our DFT code (280 atoms): 87 s on one H200.", "r²SCAN transmission in our DFT code (408 atoms): 828 s on one H100.", "PBEsol transmission in our DFT code (408 atoms): 753 s on one H100.", "LAK transmission in our DFT code (408 atoms): 941 s on one H100.", "r²SCAN transmission in our DFT code (406 atoms): 482 s on one H200.", "PBEsol transmission in our DFT code (406 atoms): 444 s on one H200.", "LAK transmission in our DFT code (406 atoms): 528 s on one H200.", "r²SCAN relaxation of the boundary with its guests taken out again, in our DFT code (280 atoms): 29 s on one H100."]}